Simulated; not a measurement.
{"formula": "Cs4GeTe6", "space_group": "P2_1/c", "property": "Bader charges", "method": {"name": "r²SCAN+rVV10, with Bader's analysis of the density", "program": "our DFT code", "known_error": "In our tests on over 100 crystals, our DFT code's and VASP's mean charges of an element differed by 0.01 e in the median, and by about 0.3 e at most, in perchlorates, where our DFT code's match a calculation with all the electrons."}, "notes": ["Sites are numbered by element in the order of the structure's list, and are given only where an element's atoms differ by 0.05 e or more.", "A Bader charge is not an oxidation state: in a salt it's usually smaller, and in an alloy it also counts how the atoms share the space.", "Our own script averages the atoms' charges, and gives any maximum of the density on a bond between two like atoms of a non-metal or metalloid to those atoms.", "The values leave out spin–orbit coupling.", "The remaining notes are on the crystal's structure and ground state.", "The gap in r²SCAN+rVV10 is typically 20 to 30% too narrow, by our tests."], "structure": {"cell": {"a": 7.861, "b": 13.988, "c": 17.822, "beta": 103.4}, "sites": [["Cs", "4e", 0.0183, 0.182, 0.3698], ["Cs", "4e", 0.1861, 0.6032, 0.4966], ["Cs", "4e", 0.3476, 0.0552, 0.7992], ["Cs", "4e", 0.4096, 0.5832, 0.9046], ["Ge", "4e", 0.2597, 0.1495, 0.1527], ["Te", "4e", 0.0224, 0.2217, 0.6648], ["Te", "4e", 0.0824, 0.0682, 0.5737], ["Te", "4e", 0.1433, 0.5048, 0.699], ["Te", "4e", 0.3414, 0.1595, 0.0216], ["Te", "4e", 0.4402, 0.7065, 0.2608], ["Te", "4e", 0.4887, 0.7052, 0.1123]], "relaxed_in": "r²SCAN+rVV10", "starting_structure": "a calculated one from the Materials Project"}, "values": {"mean_charges_e": {"Cs": 0.77, "Ge": 0.4, "Te": -0.58}, "charges_of_unlike_sites_e": {"Te1": -0.42, "Te2": -0.55, "Te3": -0.78, "Te4": -0.73, "Te5": -0.37, "Te6": -0.63}, "mean_basin_volumes_Å3": {"Cs": 40.6, "Ge": 19.8, "Te": 49.1}}, "ground_state": {"method": "r²SCAN+rVV10", "program": "our DFT code", "energy_above_hull_meV_per_atom": 0, "magnetic_order": "none"}, "run_times": {"this_property": ["Our DFT code, r²SCAN+rVV10 single point with Bader charges (44 atoms, 24 k-points): 70 s on 16 vCPUs (AMD EPYC)."]}}